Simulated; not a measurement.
{"formula": "Ni2MnS6", "space_group": "C2/m", "property": "band gap and magnetic moments under pressure", "method": {"name": "r²SCAN+rVV10, from cells of slightly less and more volume with the shape and atoms relaxed, at 0 K", "program": "dft", "known_error": "In our tests of r²SCAN on nine mostly stiff crystals without moments, the gap's dE/d ln V was on average 1.0 eV from the measured one and its dE/dP 7 meV per GPa, though a soft crystal's error per GPa can be many times that, and those tests say nothing of a magnet's slopes."}, "notes": ["Its molecules, chains or layers are only weakly bound to one another, so the modulus, and any slope per GPa, is rough.", "The remaining notes are on the crystal's structure and ground state.", "r²SCAN+rVV10 can choose the wrong magnetic order, or give one to a crystal that really has none."], "caution": "The crystal's structure or ground state is in some doubt; see the notes after the results.", "values": {"gap_slope_with_pressure_meV_per_GPa": null, "gap_slope_with_log_volume_eV": null, "least_direct_gap_slope_with_log_volume_eV": null, "log_moment_slope_with_log_volume": 0.21, "hydrostatic_bulk_modulus_GPa": 29.3}, "structure": {"cell": {"a": 11.296, "b": 3.313, "c": 9.464, "beta": 116.48}, "sites": [["Ni", "4i", 0.333, 0, 0.6661], ["Mn", "2a", 0, 0, 0], ["S", "4i", 0.015, 0, 0.2531], ["S", "4i", 0.3164, 0, 0.4218], ["S", "4i", 0.3387, 0, 0.9098]], "relaxed_in": "r²SCAN+rVV10", "starting_structure": "a calculated one from the Alexandria database"}, "ground_state": {"method": "r²SCAN+rVV10", "program": "dft", "energy_above_hull_meV_per_atom": 96, "band_gap_eV": 0.06, "magnetic_order": "antiferromagnetic"}, "notes_on_the_results": {"notes": ["With 1% less and more volume (steps of 0.01 in ln V), and the shape and atoms relaxed, in the same magnetic order, the pressure changes by +0.30 and −0.29 GPa, which is a bulk modulus of 29.3 GPa. Each 1% of volume changes a by 0.81%, b by 0.08% and c by 0.33%, and the angles too.", "The r²SCAN+rVV10 gap falls under 0.05 eV, which counts as none, when squeezed, so no slope is given. From the squeezed cell to the stretched one, the conduction bands begin 0.008, 0.064 and 0.121 eV above the top of the valence bands.", "The integral of the spin density's size, which is 0.42 μB per atom, changes by −0.22% when squeezed and by +0.19% when stretched, so d ln m/d ln V is 0.21.", "The remaining notes are on the crystal's structure and ground state.", "In its magnetic order, a distortion shifts atoms by up to 0.01 Å, which is averaged out in the structure that is given.", "Calculated moments can open a gap as narrow as this crystal's in one that is really a metal, as r²SCAN's do in TaSe₂, though a real gap may also be wider."]}, "run_times": {"this_property": ["r²SCAN+rVV10 relaxation in a fixed cell, 9 runs (36 atoms, 160 k-points, spin-polarised): from 3.3 min (1 step) to 8.3 min (4 steps) on 16 vCPUs (AMD EPYC), summing to 53 min.", "r²SCAN+rVV10 single point with band energies, 3 runs (36 atoms, 160 k-points, spin-polarised): from 3.4 min (bands at 105 k-points) to 4.1 min (bands at 229 k-points) on 16 vCPUs (AMD EPYC), summing to 12 min.", "Together these used 17 vCPU-hours."]}}